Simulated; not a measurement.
{"formula": "TaMnFeGe", "space_group": "F-43m", "property": "electronic permittivity and Born charges", "method": {"name": "HSE06 perturbation theory, with the ions held, on the structure from r²SCAN", "program": "dft", "known_error": "In our tests of HSE06 on 19 crystals without moments, the electronic permittivity was typically 2% from the measured one, and at worst 35% too low."}, "notes": ["The indices and the reflectance, at normal incidence, hold well below the gap and above the vibrations, and the polarisability is by Clausius and Mossotti's relation.", "The structure's stability wasn't tested in HSE06.", "The values leave out spin–orbit coupling.", "The remaining notes are on the crystal's structure and ground state.", "r²SCAN puts the magnetic metals Cr, Fe and Co too low in energy beside many of their compounds, so one that has been made can seem unstable, most of all where that element is among its competing phases.", "In an intermetallic compound, boride, carbide or silicide of a transition metal, the gap in r²SCAN can be too wide as well as too narrow."], "caution": "Some of these results are doubtful; see the notes after them.", "structure": {"cell": {"a": 5.872}, "sites": [["Ta", "4a", 0, 0, 0], ["Mn", "4c", 0.25, 0.25, 0.25], ["Fe", "4d", 0.75, 0.75, 0.75], ["Ge", "4b", 0.5, 0.5, 0.5]], "relaxed_in": "r²SCAN", "starting_structure": "a calculated one from the Open Quantum Materials Database"}, "values": {"electronic_permittivity": 20.5, "refractive_index": 4.52, "principal_refractive_indices": [4.524, 4.524, 4.524], "birefringence": 0.0, "reflectance_below_the_gap": 0.407, "electronic_polarisability_Å3_per_formula_unit": 10.5, "electronic_permittivity_tensor": [[20.5, 0, 0], [0, 20.5, 0], [0, 0, 20.5]], "born_charges_e": [{"site": "Ta", "mean": 7.04}, {"site": "Mn", "mean": -5.99}, {"site": "Fe", "mean": -5.33}, {"site": "Ge", "mean": 4.28}]}, "ground_state": {"method": "r²SCAN", "program": "dft", "energy_above_hull_meV_per_atom": 171, "magnetic_order": "none"}, "notes_on_the_results": {"notes": ["Where the gap without exact exchange is narrow or closed, as it is here, HSE06's electronic permittivity can be far off."]}, "run_times": {"this_property": ["HSE06 single point (4 atoms, 6×6×6 k-mesh): 8 s on 16 vCPUs (Intel Xeon).", "HSE06 DFPT permittivity and Born charges with their ground state (4 atoms, 6×6×6 k-mesh, further k-points of its own for the field's response): 29 s on 16 vCPUs (Intel Xeon).", "Together these used 9.9 vCPU-minutes."]}}